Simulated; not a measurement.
{"formula": "Sr6Ga5N", "space_group": "R-3c", "property": "surface energy and work function", "of": {"face": "(1 0 -1 4)", "termination": "Sr, with Sr at 0.67 Å and 2 Ga at 0.84 Å beneath it as cut"}, "method": {"name": "r²SCAN on a slab", "program": "dft", "known_error": "In our r²SCAN tests, work functions were 0.2 eV too low on average and up to 0.7 (37 faces of 16 crystals), and five elements' mean surface energies within 21% of measurement; compounds' are untested."}, "notes": ["The surface stress is rough: in our test on one face of a metal, it went from 0.8 to 1.9 N/m with the mesh and the thickness.", "The cut breaks 16.6 Sr–Ga (3.28 to 3.48 Å) bonds per nm², for the two new faces together.", "The slab is bare and stoichiometric. A learned potential (PET-OMat) chose its cut and starting positions, from which r²SCAN relaxed it. A reconstruction may have been missed, and no other thickness was tried."], "structure": {"cell": {"a": 7.552, "c": 40.238}, "sites": [["Sr", "36f", 0.0127, 0.4454, 0.2027], ["Ga", "12c", 0, 0, 0.1953], ["Ga", "18e", 0.7931, 0, 0.25], ["N", "6b", 0, 0, 0]], "relaxed_in": "r²SCAN", "starting_structure": "a calculated one from the Materials Project", "slab": {"atoms": 48, "thickness_A": 11.0, "surface_cell": {"a": 7.55, "b": 16.0, "gamma": 90.0}}}, "values": {"surface_energy_J_per_m2": 0.65, "work_function_eV": 2.71, "tensile_surface_stress_averaged_over_directions_N_per_m": 0.7, "outer_atoms_move_out_from_slab_middle_A": {"Sr": -0.05}}, "ground_state": {"method": "r²SCAN", "program": "dft", "energy_above_hull_meV_per_atom": 0, "magnetic_order": "none"}, "run_times": {"this_property": ["The learned potential PET-OMat, first guess at the structure, which DFT may not use (24 atoms): 6 s on 4 vCPUs (AMD EPYC).", "The learned potential PET-OMat, screening and relaxations of candidate slabs, 3 runs (at most 112 atoms): from 72 s (1 face) to 7.3 min (14 faces) on 16 vCPUs (AMD EPYC), summing to 10 min.", "r²SCAN relaxation in a fixed cell, 6 runs (cell with vacuum): from 21 s (24 atoms, 25 k-points, 6 steps) to 3.8 min (48 atoms, 15 k-points, 11 steps) on 16 vCPUs (AMD EPYC), summing to 12 min.", "r²SCAN single point, 10 runs: from 20 s (24 atoms, 64 k-points, cell with vacuum) to 2.9 min (48 atoms, 200 k-points) on 16 vCPUs (AMD EPYC), summing to 18 min.", "Together these used 11 vCPU-hours.", "These runs were for 6 cuts of its faces together."]}}